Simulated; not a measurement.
{"material": "A free film of brookite (Pbca) TiO2 with (001) faces, 6 layers of cations thick, at its crystal's own lattice, with 2 × (HCl taken up) on each face of the cell", "series": ["A free film of brookite (Pbca) TiO2 with (001) faces, 6 layers of cations thick, at its crystal's own lattice, with both faces ended alike. What changes is the ending."], "method": "Plane-wave PAW DFT in VASP 6.6.1, with static nuclei and a 600 eV cutoff, on a neutral periodic film of Ti24O48Cl4H4 with 14 Å of vacuum and a dipole correction. It was cut from the crystal's r²SCAN+rVV10 structure (indexed on a cell of 9.167, 5.441 and 5.123 Å at 90.0°, 90.0° and 90.0°), with a face of 5.441 × 9.167 Å at 90.0°. Energies are on a 2×1 k-mesh that is shifted off Γ. Levels are on a 2×2 one with Γ, which can miss a band's edge, and so are HSE06's energies, as differences from r²SCAN+rVV10's. One-shot HSE06 is HSE06's energy and levels on r²SCAN+rVV10's orbitals, without self-consistency. There is no vibrational energy, substrate or electrode. The learned potential PET-MAD, with an electrostatic term of ours, relaxed 1199 arrangements of a face on 3 cuts of the crystal, with the inside held, and then 80 whole films. With its steps, r²SCAN+rVV10 relaxed 8 structures, and this is the lowest that keeps the phase. The others ended +0.07, +1.34, +1.35, +1.36, +1.36, +1.36 and +1.52 eV from it. No larger cell was searched, and no other phase unless the film fell into it. Every atom was free, with no symmetry. The other functionals' values are single points on that structure and on its crystal's. By our own marks, a film keeps its phase if at most a twentieth of its middle layers' bonds break, as few are new, and as vectors they lie within 0.35 Å of the crystal's on average. A bond that moves by over 1.2 Å counts as broken.", "known_errors": ["We have no measured energy for this sort of ending.", "The crystals' ionisation energies in HSE06, one-shot or self-consistent, against 9 from photoemission on oxides and GaN: 7% off on average (our mark is 10%), and 3 are too large in size; the changes between them are 71% off (mark 50%), and 24 of 27 go the right way. This missed our marks.", "A search with twice the effort, from another seed, found a lower form, by over 0.02 J/m², in 3 of 34 films with an ending or moved ions that keep their phase. The largest gain was 0.09 J/m², or 8% of their mean surface energy.", "The records give the forms so found, but a film with no such start may have missed as much.", "With hydrogen on the faces, the levels depend on which of several nearly tied arrangements is lowest. In 33 of our first 94 watered films with several forms, those within 0.1 eV of each other differed by over 0.5 eV in the vacuum's step, and by up to 1.9 eV, or 30% of an ionisation energy.", "In PBEsol, Quantum ESPRESSO's energies for each area differ from VASP's by 1.1% on average, in 82 of our bare films.", "On average over the 83 of our bare TiO2 films that had both, one-shot HSE06 differs from self-consistent HSE06 by 1.2% in the energy for each area, -0.04 eV (-0.4%) in the ionisation energy and +0.40 eV (+10.1%) in the gap.", "All these functionals put the anatase, brookite and α-PbO₂-type crystals under rutile, but calorimetry has the first two 27 and 7 meV per cation over it (Ranade et al., 2002), so comparisons of TiO2's phases are biased against rutile."], "thickness_at_the_crystal's_density_nm": 1.54, "r²SCAN+rVV10_phase": "Of the 72 bonds that its middle has as cut, it has broken 0, and it has made 0 new. As vectors they lie 0.04 Å from the crystal's. The coordination there is 5.7. So it keeps its phase.", "energies": {"about": "The film's energy over that of its crystal and the gases, for the area of its two faces, so it's their mean. The cell takes up 4 HCl, as free molecules at 0 K.", "surface_energy_J_per_m2": {"r²SCAN+rVV10": 0.251, "r²SCAN": 0.143, "PBEsol": 0.105, "LDA": 0.116, "one-shot HSE06": 0.083, "spread_as_percent_of_the_main_value": 67}, "the_compound's_usual_phase": "rutile (P4₂/mnm)", "the_film's_energy_over_that_phase's_crystal_and_the_gases_meV_per_cation": {"r²SCAN+rVV10": 49.3, "r²SCAN": 8.2, "PBEsol": -14.8, "LDA": -1.6, "one-shot HSE06": -21.1}, "its_own_crystal's_part_of_that_meV_per_cation": {"r²SCAN+rVV10": -15.8, "r²SCAN": -28.7, "PBEsol": -41.9, "LDA": -31.7, "one-shot HSE06": -42.7}, "coverage": "4.01 × (HCl taken up) per nm²", "energy_of_the_change_from_the_bare_film_eV": {"for": "each (HCl taken up)", "r²SCAN+rVV10": -1.655, "r²SCAN": -1.382, "PBEsol": -1.253, "LDA": -1.713, "one-shot HSE06": -1.101, "methods_agree_on_the_sign": "yes"}}, "r²SCAN+rVV10_stress": {"about": "The film's stress beyond its crystal's, as the mean of its two faces. It's positive where a face would shrink, and x is along the cell's first axis.", "surface_stress_N_per_m": {"xx": -0.39, "yy": -1.19, "xy": 0.0}}, "levels_eV": {"the_top's_vacuum_over_the_bottom's": {"r²SCAN+rVV10": 0.0, "r²SCAN": 0.0, "PBEsol": 0.0, "LDA": 0.0}, "about_the_edges": "Against the vacuum beside each face. The film's own edges are its last filled and first empty levels, wherever in the film they lie. The crystal's edges are those of the bulk, placed by the mean potential at the middle layers' cations, so they leave out surface states and confinement.", "the_film's_own_edges": {"r²SCAN+rVV10": {"top": {"ionisation_energy": 8.19, "electron_affinity": 5.4}, "bottom": {"ionisation_energy": 8.19, "electron_affinity": 5.39}, "gap": 2.79}, "one-shot HSE06": {"top": {"ionisation_energy": 8.89, "electron_affinity": 4.55}, "bottom": {"ionisation_energy": 8.88, "electron_affinity": 4.55}, "gap": 4.33}}, "the_crystal's_edges": {"r²SCAN+rVV10": {"top": {"ionisation_energy": 8.15, "electron_affinity": 5.43}, "bottom": {"ionisation_energy": 8.15, "electron_affinity": 5.43}, "gap": 2.72}, "one-shot HSE06": {"top": {"ionisation_energy": 8.84, "electron_affinity": 4.6}, "bottom": {"ionisation_energy": 8.84, "electron_affinity": 4.6}, "gap": 4.24}}, "change_in_the_crystal's_ionisation_energy_from_the_bare_film_as_the_faces'_mean": {"r²SCAN+rVV10": -0.68, "one-shot HSE06": -0.69, "methods_agree_on_the_sign": "yes"}, "a_triplet's_energy_over_this_state_in_r²SCAN+rVV10": "about 3.2. "}, "r²SCAN+rVV10_structure": {"about": "Coordinations are Hoppe's effective ones, with their weighted bond lengths. An anion's charge is Bader's, with its hydrogens'. A face's anions are those down to 1.2 Å under its outer layer of cations. As cut, each layer has cations at more than one height, and the spacings are between the layers' mean heights, not between single planes.", "space_group_within_0.05_A": "Pca2_1", "its_cut_leaves_two_like_faces": true, "the_crystal": {"coordination": 5.8, "bond_A": 1.943, "bader_charge_e": 2.35, "anions": ["16 O on 3 cations at 1.96 Å, -1.18 e"]}, "layers_of_cations_from_the_top": {"coordination": [4.9, 5.7, 5.7, 5.7, 5.7, 4.9], "bond_A": [1.932, 1.941, 1.941, 1.941, 1.941, 1.932], "bader_charge_e": [2.3, 2.34, 2.35, 2.35, 2.34, 2.3]}, "spacings_between_them_A": [2.542, 2.554, 2.542], "their_changes_from_the_crystal's_percent": [1.3, -0.8, -0.3, -0.8, 1.3], "each_face's_anions_and_any_foreign_ones_inside": {"top": ["2 Cl on 1 cation at 2.32 Å, -0.64 e", "2 O on 2 cations at 1.80 Å, -1.04 e", "4 O on 3 cations at 1.96 Å, -1.16 e", "2 OH on 2 cations at 1.99 Å, -0.60 e"], "bottom": ["2 Cl on 1 cation at 2.32 Å, -0.64 e", "2 O on 2 cations at 1.80 Å, -1.04 e", "4 O on 3 cations at 1.96 Å, -1.16 e", "2 OH on 2 cations at 1.99 Å, -0.60 e"]}, "cell_A": [[5.441, 0.0, 0.0], [0.0, 9.167, 0.0], [0.0, 0.0, 31.7]], "fractional_positions": {"Cl": "0.6487 0.1181 0.7792; 0.1489 0.3831 0.7792; 0.1484 0.8826 0.2208; 0.6484 0.6178 0.2208", "H": "0.2860 0.0021 0.7532; 0.7868 0.4981 0.7531; 0.7865 0.9981 0.2469; 0.2861 0.5021 0.2468", "O": "0.1396 0.9957 0.7358; 0.6402 0.5044 0.7357; 0.8958 0.7306 0.7054; 0.3961 0.7699 0.7054; 0.1077 0.2642 0.6943; 0.6076 0.2359 0.6943; 0.3388 0.4896 0.6768; 0.8388 0.0108 0.6768; 0.8436 0.5071 0.6506; 0.3431 0.9934 0.6506; 0.1101 0.7704 0.6276; 0.6099 0.7295 0.6276; 0.3907 0.2716 0.6150; 0.8905 0.2290 0.6149; 0.6490 0.0079 0.5919; 0.1491 0.4923 0.5919; 0.1494 0.9896 0.5699; 0.6495 0.5105 0.5698; 0.8884 0.7315 0.5466; 0.3885 0.7690 0.5465; 0.6109 0.2306 0.5346; 0.1111 0.2693 0.5345; 0.3504 0.4905 0.5105; 0.8504 0.0098 0.5105; 0.8504 0.5098 0.4894; 0.3504 0.9905 0.4894; 0.1111 0.7693 0.4655; 0.6109 0.7306 0.4654; 0.3885 0.2690 0.4534; 0.8884 0.2315 0.4534; 0.6495 0.0105 0.4301; 0.1494 0.4896 0.4301; 0.1491 0.9923 0.4081; 0.6490 0.5079 0.4080; 0.8905 0.7290 0.3851; 0.3907 0.7716 0.3850; 0.6098 0.2295 0.3724; 0.1100 0.2704 0.3723; 0.3431 0.4934 0.3494; 0.8436 0.0070 0.3493; 0.8387 0.5108 0.3232; 0.3387 0.9895 0.3232; 0.1079 0.7641 0.3057; 0.6078 0.7360 0.3057; 0.3960 0.2698 0.2946; 0.8957 0.2306 0.2946; 0.6399 0.0044 0.2642; 0.1396 0.4957 0.2642", "Ti": "0.3913 0.3671 0.7193; 0.8911 0.1332 0.7193; 0.1220 0.8554 0.6853; 0.6220 0.6448 0.6853; 0.0861 0.3757 0.6410; 0.5860 0.1243 0.6410; 0.3985 0.8649 0.5999; 0.8988 0.6351 0.5999; 0.9074 0.1282 0.5625; 0.4074 0.3719 0.5624; 0.5953 0.6291 0.5181; 0.0952 0.8712 0.5180; 0.0952 0.3712 0.4819; 0.5953 0.1291 0.4819; 0.4074 0.8719 0.4375; 0.9074 0.6282 0.4375; 0.8987 0.1351 0.4001; 0.3985 0.3649 0.4000; 0.0861 0.8756 0.3590; 0.5860 0.6243 0.3590; 0.6219 0.1447 0.3147; 0.1219 0.3554 0.3146; 0.3912 0.8670 0.2807; 0.8911 0.6332 0.2807"}}, "notes_on_the_results": {"doubts": ["It lies on another cut of the crystal than the one that breaks the fewest bonds, on which it ended higher or left its phase. Like films may lie on either cut, and a difference between them can be mainly due to that."]}, "run_times": ["a crystal's r²SCAN+rVV10 relaxation in VASP, with steps from PET-MAD (24 atoms): 976 s on 16 vCPUs (Intel Xeon).", "a search of the faces with the learned potential PET-MAD, 8 runs (72 to 80 atoms): 166 to 866 s each on 16 vCPUs (AMD EPYC, Intel Xeon).", "a film's r²SCAN+rVV10 relaxation in VASP, with steps from PET-MAD, 14 runs (72 to 80 atoms): 516 to 3,021 s each on 16 vCPUs (AMD EPYC, Intel Xeon).", "relaxations with the learned potential PET-MAD, 6 runs (72 to 80 atoms): 18 to 45 s each on 8 vCPUs (AMD EPYC, Intel Xeon).", "a film's single points in VASP, in r²SCAN+rVV10, r²SCAN, PBEsol and the LDA, with Bader's charges by critic2, 2 runs (72 to 80 atoms): 2,901 to 2,976 s each on 16 vCPUs (AMD EPYC).", "a film's r²SCAN+rVV10 single point in VASP, as a triplet (80 atoms): 3,796 s on 16 vCPUs (AMD EPYC).", "a film's one-shot HSE06 single point in VASP, after one in r²SCAN+rVV10, 2 runs (72 to 80 atoms): 1,292 to 2,473 s each on 32 vCPUs (AMD EPYC, Intel Xeon).", "a crystal's single points in VASP, in r²SCAN+rVV10, r²SCAN, PBEsol and the LDA, with Bader's charges by critic2, 2 runs (6 to 24 atoms): 170 to 580 s each on 8 vCPUs (AMD EPYC).", "a crystal's one-shot HSE06 single point in VASP, after one in r²SCAN+rVV10, 2 runs (24 atoms): 318 to 511 s each on 16 vCPUs (AMD EPYC).", "a crystal's single points in VASP, in r²SCAN+rVV10, r²SCAN, PBEsol and the LDA, with Bader's charges by critic2 (24 atoms): 640 s on 16 vCPUs (AMD EPYC).", "a crystal's r²SCAN+rVV10 relaxation in VASP, with steps from PET-MAD (6 atoms): 218 s on 8 vCPUs (AMD EPYC).", "a crystal's one-shot HSE06 single point in VASP, after one in r²SCAN+rVV10 (6 atoms): 351 s on 8 vCPUs (AMD EPYC).", "a molecule's r²SCAN+rVV10 relaxation in VASP, and its single points in the other functionals (2 atoms): 239 s on 16 vCPUs (AMD EPYC)."]}